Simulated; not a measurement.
{"formula": "Y5Ge4", "space_group": "Cmce", "property": "optical response and colour of a metal", "method": {"name": "r²SCAN", "program": "dft", "known_error": "In our tests on 21 metals, its reflectance near 633 nm missed the measured one by 4 percentage points in the median, but by 19 to 28 in copper, TiN and AuAl₂, and in an earlier test by 38 in VN."}, "notes": ["The spectrum is that of independent particles, without local fields or spin–orbit coupling. The free electrons' damping isn't calculated, but taken as 0.1 eV. The transitions between bands are smeared by 0.1 eV, and their lifetimes, which would smooth peaks and dips, are left out.", "A reflectance is a flat surface's at normal incidence, and the colour is that of its mirror reflection in daylight. They and ε are means over polarisations. The film is free-standing and has that mean ε, and the sunlight is AM1.5G. The sphere is far smaller than the wavelength, and a value for a range is a mean over photon energy. The dip is the lowest clear local minimum from 390 to 750 nm, and its place is only rough.", "The lowest plasmon is taken as the first energy at which ε₁ rises through zero with an ε₂ under 2, or under 5 if that zero is sharp. The strongest peak of energy loss can lie far higher. Over 8 eV ε₁ often grazes zero, so the plasmon can be many eV wide, and another zero could have counted. Its energy hasn't been tested against measurement."], "caution": "The crystal's structure or ground state is in some doubt; see the notes after the results.", "values": {"unscreened_plasma_energy_of_free_electrons_eV": 2.19, "least_unscreened_plasma_energy_over_polarisations_eV": 0.72, "polarisation_of_plasmon_and_onset": "along c", "lowest_plasmon_eV": 14.85, "interband_onset_eV": null, "reflectance_percent": {"450 nm": 39, "550 nm": 43, "633 nm": 44, "650 nm": 44}, "permittivity_at_633_nm": {"ε1": 4.9, "ε2": 14}, "dip_in_reflectance": {"wavelength_nm": 390, "reflectance_percent": 38}, "interband_ε2": {"0.5 eV": 22, "0.75 eV": 23, "1 eV": 26, "1.25 eV": 22, "1.5 eV": 18, "2 eV": 14, "3 eV": 11, "5 eV": 9.9}, "colour_CIELAB": {"L*": 72, "a*": -1, "b*": 4, "C*": 4}, "sunlight_absorbed_by_an_opaque_piece_percent": 53, "daylight_through_a_10_nm_film_percent": 32, "width_of_hyperbolic_range_eV": 0.0, "absorption_of_a_small_sphere_in_water_um2_per_um3": {"400 to 700 nm": 16, "700 to 1350 nm": 5.9}, "mean_interband_ε2_from_800_to_2500_nm": 23}, "structure": {"cell": {"a": 14.752, "b": 7.704, "c": 7.717}, "sites": [["Y", "4a", 0, 0, 0], ["Y", "16g", 0.139, 0.1712, 0.3335], ["Ge", "8d", 0.203, 0, 0], ["Ge", "8f", 0, 0.1269, 0.6278]], "relaxed_in": "r²SCAN", "starting_structure": "a measured one from the Crystallography Open Database"}, "ground_state": {"method": "r²SCAN", "program": "dft", "energy_above_hull_meV_per_atom": 10, "magnetic_order": "none"}, "notes_on_the_results": {"notes": ["The free electrons' plasma energy is 2.19 eV (0.7 along a, 2.6 along b and 2.7 along c). The plasmon is given for light polarised along c, where the crystal conducts best. That polarisation's ε₁ first rises through zero at 0.44 eV, but with an ε₂ of 31 that is too damped to count as a plasmon. The lowest zero that is sharp, or has little loss, is the plasmon at 14.85 eV.", "Up to 8 eV, the mean ε₂ of the transitions between bands has a local peak of 26 at 1.0 eV. For light polarised along c, the ε₂ of the transitions between bands is already over 1 at 0.3 eV, the lowest energy that is looked at, so no onset is given. A clear window, in which it stays under 1 just above the plasmon, is looked for only where the plasmon lies under 5 eV.", "At 633 nm, depending on the polarisation, it reflects 43% along a, 44% along b and 46% along c, a contrast of 3 points.", "The absorption of a small sphere of it in water has no strong, clear peak between 0.5 and 5 eV, but rises to 50 μm² per μm³ by 5 eV. The sphere's plasmon needs ε₁ near −3.5 and a small ε₂.", "From 4.25 eV to 4.98 eV, ε₁ is negative for one polarisation and positive for another, and that is the widest of several such stretches. But to count as hyperbolic it has to be larger in size than ε₂ in both, and no such range is 0.05 eV wide. Within that stretch it comes nearest at 4.48 eV, where ε is −0.89 + 10i along a, 1.2 + 9.8i along b and 1.9 + 9.5i along c.", "The remaining notes are on the crystal's structure and ground state.", "The crystal's relaxation moved far from the starting structure.", "The crystal's relaxation began in space group Pnma with 36 atoms in the primitive cell, and ended within 0.03 Å of the higher symmetry of space group Cmce."]}, "run_times": {"this_property": ["r²SCAN single point with independent-particle optics (18 atoms, 144 k-points, 172 empty bands): 53 min on 16 vCPUs (AMD EPYC)."]}}